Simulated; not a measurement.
{"formula": "Y3IrCu2Al3", "space_group": "P-62m", "property": "orbital make-up of the electronic states", "method": {"name": "r²SCAN, with Löwdin's projections of the states", "program": "our DFT code", "known_error": "In our tests on 61 crystals, our DFT code and VASP agreed within 0.05 eV on a centre and 1 point on a share nine times in ten, but another choice of orbitals often changes a share by 10 to 60% of itself, and typically moves a centre by 0.1 eV, or by 0.3 for an early metal's d and 0.7 for a metal's p."}, "notes": ["Our DFT code projects the states on free atoms' orbitals, made orthogonal by Löwdin's method, and our own script averages over energy, so counts and shares are approximate.", "A shell's centre is the mean energy of the middle 80% of its filled states, over all its element's atoms, and its marks are the means around their 10% and 90% points. Its count includes its share of the bonds, so a formally empty shell has one too.", "Energies are from the Fermi level, and states are counted down to −12 eV, or −17 for Y 4d and Al 3p. A shell may have gaps between its marks, so its centre is a mean and needn't be a level. Weight in a distant band can pull a mark far out, and the centre too.", "Densities of states are of both spins, and are converged to about 5%, except beside narrow peaks and in dips. Those at the Fermi level are averaged over about 0.1 eV, so beside a steep edge they take in its tail.", "The rest of the states lies in shells that aren't named, such as most elements' outer s, or in no orbital, as between the atoms. Most metals' empty p shells aren't projected on, so their neighbours' counts and shares take in part of that weight.", "The d shell of Y is wide enough to take in part of the neighbours' states, so its weight in the filled states and at the Fermi level can be too high.", "These states are calculated without spin–orbit coupling, which would split Ir 5d."], "values": {"filled_shells": {"Y 4d": {"electrons_per_atom": 2.1, "centre_eV": -2.13, "lower_mark_eV": -5.0, "upper_mark_eV": -0.2}, "Ir 5d": {"electrons_per_atom": 8.1, "centre_eV": -2.83, "lower_mark_eV": -4.5, "upper_mark_eV": -1.3}, "Cu 3d": {"electrons_per_atom": 9.7, "centre_eV": -3.36, "lower_mark_eV": -3.7, "upper_mark_eV": -2.9}, "Al 3p": {"electrons_per_atom": 2.4, "centre_eV": -2.72, "lower_mark_eV": -6.0, "upper_mark_eV": -0.3}}, "states_at_the_fermi_level_per_eV_per_atom": 0.91, "mean_states_per_eV_per_atom_in_ranges_from_the_fermi_level": {"−1.5 to 0 eV": 0.56, "−0.3 to 0 eV": 0.76, "0 to 0.3 eV": 0.9, "0 to 1.5 eV": 0.45}, "shares_at_the_fermi_level_percent": {"Y 4d": 44, "Al 3p": 31, "Ir 5d": 8, "Cu 3d": 3, "the rest": 15}, "states_at_the_fermi_level_per_eV_per_atom_of_its_element": {"Y 4d": 1.19, "Ir 5d": 0.63, "Cu 3d": 0.12, "Al 3p": 0.84}}, "structure": {"cell": {"a": 6.968, "c": 4.129}, "sites": [["Y", "3f", 0.4176, 0, 0], ["Ir", "1a", 0, 0, 0], ["Cu", "2d", "1/3", "2/3", 0.5], ["Al", "3g", 0.7695, 0, 0.5]], "relaxed_in": "r²SCAN", "starting_structure": "a calculated one from the Open Quantum Materials Database"}, "ground_state": {"method": "r²SCAN", "program": "our DFT code", "energy_above_hull_meV_per_atom": 38, "magnetic_order": "none"}, "notes_on_the_results": {"notes": ["Within 1.5 eV of the Fermi level the density of states, per eV and atom and averaged over about 0.1 eV, is highest (0.94) at +0.05 eV. It stays above half of that from −0.93 to +0.47 eV. Within 1.5 eV of the Fermi level it is lowest (0.23) at +1.25 eV."]}, "run_times": {"this_property": ["Our DFT code, r²SCAN single point with density of states (9 atoms, 324 k-points, 1,936-point k-mesh for the density of states): 24 s on 16 vCPUs (AMD EPYC)."]}}